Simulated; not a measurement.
{"formula": "KBH4", "space_group": "P4_2/nmc", "property": "relaxed structure and ground state", "method": {"name": "optB86b-vdW", "program": "VASP 6.6.1", "in_general": "The crystal is relaxed with density functional theory in VASP, a plane-wave PAW code, using optB86b-vdW, a nonlocal van der Waals functional, with spin. DFT starts from a learned potential's guess (PET-MAD or PET-OMat) where that lies near the starting structure, and from the starting structure too where the guess goes far. A few collinear magnetic orders are tried wherever a moment survives, and the relaxation keeps the starting symmetry unless such an order lowers it. All this is at 0 K, for perfectly ordered crystals, without zero-point energy, spin–orbit coupling or a Hubbard U. VASP gives the energies, forces and stresses, and our own optimiser moves the atoms and the cell, with the stress corrected for the finite cutoff.", "caveats": ["At room temperature it is cubic, with its BH₄ ions oriented at random. This is the ordered tetragonal form that it takes when cold."]}, "structure": {"origin_choice": 2, "cell": {"a": 4.653, "c": 6.518}, "sites": [["K", "2a", 0.75, 0.25, 0.75], ["B", "2b", 0.75, 0.25, 0.25], ["H", "8g", 0.25, 0.5334, 0.6408]], "relaxed_in": "optB86b-vdW", "starting_structure": "a measured one, of the deuterated compound, from the Crystallography Open Database", "before_relaxation": {"space_group": "P4_2/nmc", "origin_choice": 2, "cell": {"a": 4.684, "c": 6.571}, "sites": [["K", "2a", 0.75, 0.25, 0.75], ["B", "2b", 0.75, 0.25, 0.25], ["H", "8g", 0.25, 0.54, 0.644]]}}, "values": {"volume_Å3_per_atom": 11.76, "density_g_per_cm3": 1.27, "formation_energy_eV_per_atom": -0.428, "band_gap_eV": 6.01, "least_direct_gap_eV": 6.03, "magnetic_order": "none"}, "measured": ["Measured at an unlisted temperature: a = 4.684 Å and c = 6.571 Å (Renaudin et al., Journal of Alloys and Compounds 375, 98, 2004; COD 1533050). That crystal had deuterium in place of hydrogen. The relaxed volume is 2.1% smaller. In the measured cell, the relaxed fractional coordinates put every atom within 0.04 Å of its measured place."], "notes_on_the_results": {"notes": ["Relaxed KBH₄: space group P4_2/nmc, 12 atoms in the primitive cell, 11.76 Å³ per atom, 1.27 g/cm³", "Neighbours: K has 12 H (4 at 2.74 and 8 at 2.77 Å). B has 4 H at 1.23 Å. H has 1 B at 1.23 Å and 3 K (1 at 2.74 and 2 at 2.77 Å).", "Formation energy: −0.428 eV per atom, from bcc K (space group Im-3m), α-rhombohedral B (space group R-3m) and H₂ molecules.", "Magnetism: no moments survive from a start with parallel spins.", "Band gap (optB86b-vdW): 6.01 eV, indirect, from Γ to M. The least direct gap is 6.03 eV, at a point near k = (0, 0, 0.17). Here k is in the reciprocal axes of the conventional cell."]}, "run_times": {"this_calculation": ["VASP, optB86b-vdW single point, 2 runs (12 atoms): 30 s (150 k-points) and 63 s (36 k-points, spin-polarised, light settings) on 16 vCPUs (AMD EPYC).", "The learned potential PET-OMat, finite-difference Hessian to precondition DFT's relaxation (12 atoms): 7 s on 4 vCPUs (AMD EPYC).", "VASP, optB86b-vdW relaxation (12 atoms, 36 k-points, 3 steps): 47 s on 16 vCPUs (AMD EPYC).", "VASP, optB86b-vdW single point with band energies (12 atoms, 64 k-points, bands at 94 k-points): 34 s on 16 vCPUs (AMD EPYC).", "Together these used 47 vCPU-minutes."]}}